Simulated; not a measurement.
{"formula": "BaTi2F10", "space_group": "C2/c", "property": "point defect", "of": {"defect": "Ho on Ba's site"}, "method": {"name": "r²SCAN supercell at one k-point, searched from several starting structures in PBEsol, corrected for its size, and set against HSE06's band edges, with the 4f electrons of Ho held in the core, as many as Ho³⁺ has", "program": "VASP 6.6.1, with our DFT code for the band edges and the permittivity, and pydefect 0.10.1 for the correction", "known_error": "This sort of defect wasn't checked systematically, but donors' levels deeper than 0.1 eV were 0.4 eV from measured ones on average, and anion vacancies' 0.6 eV; any level at which the 4f shell of Ho gains or loses an electron is missing, and so is any charge that needs one; formation energies were 0.5 eV off for Schottky and Frenkel pairs, nearly all in halides, and a like calculation of neutral oxygen vacancies was 0.8 eV off."}, "notes": ["Charges from +1 to −1 were calculated, in a supercell of 78 atoms whose images lie 10.9 Å apart. There, at one mean-value k-point, away from Γ, VASP relaxed eleven defect structures with PBEsol, and then, with r²SCAN, the best at each charge that the defect held. A relaxation stops, often at its first step in the second functional, once it is predicted to gain under 4 meV more in the first or 8 meV in the second, and that gain is counted. One that runs out of steps may have up to 50 meV left. The size correction (after Kumagai and Oba) uses a static permittivity of 9.0 to 12.4 by axis.", "The remaining notes are on the crystal's structure and ground state.", "The gap of a halide in r²SCAN is typically 25 to 35% too narrow, by our tests."], "caution": "Some of these results are doubtful; see the notes after them.", "structure": {"cell": {"a": 6.016, "b": 14.763, "c": 8.387, "beta": 107.08}, "sites": [["Ba", "4e", 0, 0.0763, 0.25], ["Ti", "8f", 0.1936, 0.343, 0.1061], ["F", "4e", 0, 0.294, 0.25], ["F", "4e", 0, 0.8026, 0.25], ["F", "8f", 0.0814, 0.3607, 0.552], ["F", "8f", 0.1621, 0.208, 0.0757], ["F", "8f", 0.1835, 0.059, 0.9854], ["F", "8f", 0.2258, 0.4294, 0.2674]], "relaxed_in": "r²SCAN", "starting_structure": "a guess, made by putting other elements into another crystal's structure, and relaxing or resizing it with learned potentials"}, "values": {"host_band_gap_eV": 6.2, "stable_charges": [1, 0], "further_charges_may_be_stable": true, "transition_levels": [{"charges": "+1/0", "above_valence_band_eV": 4.47, "below_conduction_band_eV": 1.73, "kind": "electron localised at the defect"}], "formation_energy_with_fermi_level_at_valence_band_top_eV": {"+1": -3.44, "0": 1.03}, "formation_energy_with_fermi_level_in_mid_gap_eV": -0.34, "growth_for_these_energies": {"favours_the_defect": "most", "chemical_potentials_from_elements_at_0_K_eV": {"Ho": -7.99, "Ba": -6.64}, "in_equilibrium_with": ["the phases into which the crystal would decompose, in its place", "solid TiF₄ from the Materials Project", "solid BaTiF₆ from the Materials Project", "solid TiF₃ from the Materials Project", "solid HoTiF₇ (structure by analogy)"]}, "unpaired_electrons_outside_4f_shells": {"+1": 0, "0": 1}, "capture_of_a_carrier": {"charge_before": 0, "captures": "hole", "zero_phonon_line_eV": 4.47, "relaxation_energy_eV": 1.33, "mean_phonon_energy_meV": 65, "huang_rhys_factor": 20.3, "classical_barrier_to_nonradiative_capture_eV": 1.86, "emission_peak_if_radiative_eV": 3.14, "emission_width_at_300_K_eV": 0.75}}, "ground_state": {"method": "r²SCAN", "program": "our DFT code", "energy_above_hull_meV_per_atom": 32, "magnetic_order": "none"}, "notes_on_the_results": {"notes": ["Aligned by the mean electrostatic potential, HSE06's valence-band top lies 1.04 eV below r²SCAN's, and its conduction-band bottom 0.63 eV above r²SCAN's, whose gap is 4.53 eV with the supercell's settings. Unless it is said below, a deep level stays put while those edges move, so its depth changes by that edge's shift.", "At the level (+1/0) the electron is localised on a single Ti (one with 7 F neighbours). Its energy is taken from the orbital that it fills, in the distorted cell with that orbital empty, since r²SCAN would spread it out, and moves with the conduction-band bottom from r²SCAN to HSE06. It isn't known whether the defect can turn negative, since no starting structure put a second electron into the first one's distortion.", "At a charge of +1, it has 8 F at 2.23 to 2.94 Å, where Ba had 11 F at 2.74 to 3.21 Å (of which 3 F are now 3.28 to 3.95 Å away), and lies 0.6 Å off the site. At a charge of 0 the defect has the localised electron. 89% of its orbital is on one Ti. The Ti's 7 bonds to F, of 1.80 to 2.02 Å, lengthen by between 0.03 and 0.16 Å.", "These energies put the crystal 32 meV per atom above its competing phases of other formulas, so it is taken as level with them, which narrows the chemical potentials' range or fixes them.", "At a charge of 0 the defect can capture a hole from the valence-band top, which frees 4.47 eV. The atoms then move, by 2.1 amu^½ Å in mass-weighted distance, and give 1.33 eV to phonons, so the emission peaks at 3.14 eV. Of that relaxation, 0.53 eV is the correction for the cell's size, mostly for the ions' polarisation beyond it. The motion and its forces are only those within the cell. By the forces that set off that motion, the phonons' mean energy is 65 meV, and so the Huang–Rhys factor is 20. That makes the band 0.69 eV wide at half its height in the cold, and 0.75 eV at 300 K. The two states' parabolas cross 1.9 eV up, which is the classical barrier to capture without light. Any error in HSE06's gap passes into these energies. Stiff modes rule the phonons' mean energy, so the Huang–Rhys factor is a lower bound. This isn't the light of a transition within Ho's own d or f shells, which wasn't calculated. The hole is taken from its band's edge, though by this method it first traps itself in this crystal, by 1.91 eV, which would lower the zero-phonon line by as much. In our tests in GaN, this method's emission peaks were 0.15 to 0.9 eV too low.", "The 4f electrons of Ho are held in the core, so any band edge, level or trapping that they would bring is left out. At a charge of −1 the extra electrons spread widely from each of the search's usual starting structures that settled in PBEsol, whose conduction band lies too low. A DX centre isn't ruled out.", "By this method an electron also traps itself in the perfect crystal, by 1.13 eV, so no more than the rest of its depth binds it to the defect.", "F₂ is taken as no richer than at 1000 K and 1 bar, and all else is at 0 K. With the Fermi level less than 3.44 eV above the valence-band top its energy is below zero, so it would form until it had pushed the Fermi level back.", "Only the nearest neighbours are listed, so longer bonds may be left out. HSE06 often makes so wide a gap too narrow, by a few tenths of an eV or, in the widest, by over 2 eV, so levels may lie further from one edge or both than is given, and one just inside the true gap may be missed. The edges' error also passes into the formation energies of charged states, and of those with a shallow or localised carrier."]}, "run_times": {"this_property": ["Our DFT code, r²SCAN single point (26 atoms, 40 k-points): 16 s on 4 vCPUs (Intel Xeon).", "Our DFT code, HSE06 single point with band energies (26 atoms, 20 k-points, bands at 2 k-points): 2.2 min on 16 vCPUs (Intel Xeon).", "Our DFT code, r²SCAN single point with band energies (26 atoms, 60 k-points, bands at 4 k-points): 6 s on 16 vCPUs (AMD EPYC).", "Our DFT code, r²SCAN DFPT Γ-point phonons, permittivity and Born charges with their ground state (26 atoms, 40 k-points, further k-points of its own for the field's response): 66 s on 16 vCPUs (AMD EPYC).", "pydefect, finite-size charge corrections, 18 runs: 2 to 3 s each on 4 vCPUs (Intel Xeon), summing to 42 s.", "Its runs, timed or not, include those on the perfect crystal, and any on an element, but not those behind its hull of competing phases."]}}